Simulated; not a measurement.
{"material": "amorphous Ta₀.₇La₀.₃O₂.₂ on Si", "family": "amorphous insulators on silicon, germanium and other cubic channels", "design": {"channel": "Si", "host": "Ta", "guest": "La", "share": 0.3, "nitrogen": 0}, "what": "one periodic stack of amorphous Ta₀.₇La₀.₃O₂.₂ and Si(001), with two interfaces", "formula": "La10Ta24O91Si88", "method": "A stack is periodic, with two abrupt interfaces on Si(001), and has no native oxide, interlayer, hydrogen or fixed charge. The insulator has just enough extra anions to take the electrons of the faces' cut bonds. The insulator was melted and quenched between the faces by the learned potential PET-MAD, with every mass set to 25 u, under restraints that keep the channel whole, its back bonds free of anions, the anions apart and the film unpolarised. Then r²SCAN relaxed it for up to about eight steps at one k-point, with the channel's inner planes held, and lined up the two sides by the potentials at their atoms. The insulator's edges are medians over 6 cells of the glass alone, which PET-MAD quenched and r²SCAN relaxed. They are from PBE0 with 1/ε∞ of exact exchange, in one snapshot of PET-MAD's zero-point and 300 K vibrations. The channel's edges are HSE06's at r²SCAN's lattice, with the valence edge raised as spin–orbit coupling raises r²SCAN's. The code is our DFT code, but for the channel's lattice and spin–orbit shift and the glass's ε∞, which are VASP's.", "check_against_measurements": {"summary": "This method failed its check, against internal photoemission from one group on 12 channels and photoemission from seven groups on silicon. Between channels, a change in the insulator's conduction edge over the channel's valence edge was 0.68 eV off (root mean square), where 0.5 was allowed and predicting no change gives 0.70. A change of insulator was 0.69 eV off for electrons, against 0.64, and 0.87 for holes, against 0.92. Without silica, both were about twice as far off as predicting no change. Against internal photoemission, the conduction edges of insulators other than silica lay 0.5 eV too low on silicon, on average, and 0.5 eV too high on germanium. Barriers for holes were 0.7 eV too high on average, and Al₂O₃'s and HfO₂'s on silicon 0.9 to 2.3 eV too high. Nine of the alloy channels weren't compared, SiGe among them. The channel's gap, which the barrier for electrons subtracts, is unchecked, as are the density, the permittivity and the bonds.", "properties": {}}, "caveats": ["The potential feels no long-range field, and it sets where the ions near the interface end up, and so the interface's dipole. Melting eight pairs again in r²SCAN moved their mean barriers by up to 0.7 eV, and the standard errors leave that out.", "A stack has a gap if r²SCAN gives it over 0.3 eV at its one k-point. The others are averaged in, and the mean is unsound if they are the majority.", "By our own rule, a cell is partly crystallised if its cations' strongest Bragg peak is over half a perfect crystal's. Glassy ones have 0.15 to 0.4 of it, and some lie between.", "The hybrid's gaps of these glasses can miss those of real films by about 2 eV either way. Silica's is 9.9 eV against a measured 8.9 (Afanas'ev and Stesmans, 2000)."], "against_photoemission": "This very pair wasn't compared. In the check's Ta₂O₅ on Si, the barrier for holes is 0.53 eV above one group's measured value. This design may miss by another amount.", "this_stack": {"electron_barrier_ev": 1.078, "hole_barrier_ev": 3.529, "r2scan_gap_at_one_k_point_ev": 1.144}, "mean_of_all_stacks": {"electron_barrier_ev": 1.261, "hole_barrier_ev": 3.346, "percent_with_a_gap": 100.0}, "partly_crystallised": false, "strongest_bragg_peak_of_the_cations": 0.245, "mean_atom_of_the_channel_faces": {"bonds_to_insulator_anions": 2.0, "bonds_to_insulator_cations": 0.0, "bonds_along_the_face": 0.0, "share_with_under_four_bonds": 0.0}, "largest_force_left_ev_angstrom": 0.133, "quench_ps": 14.1, "structure_from_learned_potential": {"lattice_angstrom": [[10.88, 0.0, 0.0], [0.0, 10.88, 0.0], [0.0, 0.0, 30.884]], "sites_fractional": [["Si", 0.9737, 0.977, 0.4412], ["Si", 0.2547, 0.2688, 0.4382], ["Si", 0.9764, 0.4641, 0.4461], ["Si", 0.2757, 0.7647, 0.444], ["Si", 0.4845, 0.9624, 0.4328], ["Si", 0.7603, 0.265, 0.4465], ["Si", 0.466, 0.4811, 0.4471], ["Si", 0.7644, 0.7748, 0.4406], ["Si", 0.1129, 0.3716, 0.3946], ["Si", 0.3727, 0.1222, 0.3983], ["Si", 0.1251, 0.8702, 0.4004], ["Si", 0.3738, 0.6228, 0.3975], ["Si", 0.6182, 0.3754, 0.4028], ["Si", 0.8665, 0.1238, 0.3992], ["Si", 0.6275, 0.8642, 0.39], ["Si", 0.8747, 0.6195, 0.4024], ["Si", 0.9932, 0.2428, 0.3522], ["Si", 0.2453, 0.9986, 0.3539], ["Si", 0.9996, 0.7444, 0.3552], ["Si", 0.2458, 0.499, 0.353], ["Si", 0.4998, 0.2497, 0.3546], ["Si", 0.7487, 0.0019, 0.3515], ["Si", 0.4963, 0.7411, 0.3505], ["Si", 0.7458, 0.5001, 0.356], ["Si", 0.125, 0.125, 0.3082], ["Si", 0.375, 0.375, 0.3082], ["Si", 0.125, 0.625, 0.3082], ["Si", 0.375, 0.875, 0.3082], ["Si", 0.625, 0.125, 0.3082], ["Si", 0.875, 0.375, 0.3082], ["Si", 0.625, 0.625, 0.3082], ["Si", 0.875, 0.875, 0.3082], ["Si", 0.0, 0.0, 0.2642], ["Si", 0.25, 0.25, 0.2642], ["Si", 0.0, 0.5, 0.2642], ["Si", 0.25, 0.75, 0.2642], ["Si", 0.5, 0.0, 0.2642], ["Si", 0.75, 0.25, 0.2642], ["Si", 0.5, 0.5, 0.2642], ["Si", 0.75, 0.75, 0.2642], ["Si", 0.125, 0.375, 0.2202], ["Si", 0.375, 0.125, 0.2202], ["Si", 0.125, 0.875, 0.2202], ["Si", 0.375, 0.625, 0.2202], ["Si", 0.625, 0.375, 0.2202], ["Si", 0.875, 0.125, 0.2202], ["Si", 0.625, 0.875, 0.2202], ["Si", 0.875, 0.625, 0.2202], ["Si", 0.0, 0.25, 0.1761], ["Si", 0.25, 0.0, 0.1761], ["Si", 0.0, 0.75, 0.1761], ["Si", 0.25, 0.5, 0.1761], ["Si", 0.5, 0.25, 0.1761], ["Si", 0.75, 0.0, 0.1761], ["Si", 0.5, 0.75, 0.1761], ["Si", 0.75, 0.5, 0.1761], ["Si", 0.125, 0.125, 0.1321], ["Si", 0.375, 0.375, 0.1321], ["Si", 0.125, 0.625, 0.1321], ["Si", 0.375, 0.875, 0.1321], ["Si", 0.625, 0.125, 0.1321], ["Si", 0.875, 0.375, 0.1321], ["Si", 0.625, 0.625, 0.1321], ["Si", 0.875, 0.875, 0.1321], ["Si", 0.9988, 0.9986, 0.0906], ["Si", 0.2521, 0.2527, 0.0863], ["Si", 0.9982, 0.5008, 0.0865], ["Si", 0.2572, 0.7463, 0.0899], ["Si", 0.5013, 0.9978, 0.0864], ["Si", 0.7532, 0.251, 0.0895], ["Si", 0.5035, 0.4951, 0.0874], ["Si", 0.7535, 0.7506, 0.0858], ["Si", 0.1206, 0.3747, 0.0419], ["Si", 0.3844, 0.1303, 0.0418], ["Si", 0.1324, 0.8779, 0.0506], ["Si", 0.3788, 0.6224, 0.0445], ["Si", 0.6384, 0.3753, 0.0433], ["Si", 0.8805, 0.1279, 0.0478], ["Si", 0.6284, 0.8756, 0.0407], ["Si", 0.8842, 0.6317, 0.0393], ["Si", 0.016, 0.2241, 0.9988], ["Si", 0.2278, 0.0223, 0.0063], ["Si", 0.0425, 0.7438, 0.0014], ["Si", 0.2309, 0.5208, 0.0017], ["Si", 0.5409, 0.2291, 0.9994], ["Si", 0.7459, 0.0243, 0.0027], ["Si", 0.5238, 0.7223, 0.9998], ["Si", 0.7407, 0.5189, 0.9974], ["O", 0.8682, 0.3643, 0.4598], ["O", 0.759, 0.3657, 0.6021], ["O", 0.6311, 0.6507, 0.8878], ["O", 0.2191, 0.4022, 0.6519], ["O", 0.2638, 0.9397, 0.9639], ["La", 0.5917, 0.7301, 0.5443], ["O", 0.364, 0.4467, 0.5864], ["O", 0.9245, 0.8436, 0.6645], ["O", 0.7929, 0.7322, 0.5948], ["O", 0.2542, 0.9888, 0.8765], ["O", 0.6906, 0.8397, 0.811], ["La", 0.33, 0.6996, 0.762], ["O", 0.383, 0.8687, 0.4549], ["O", 0.6162, 0.31, 0.7858], ["Ta", 0.5662, 0.0645, 0.6316], ["O", 0.5183, 0.0847, 0.693], ["O", 0.4543, 0.2358, 0.518], ["Ta", 0.0927, 0.8027, 0.666], ["Ta", 0.7893, 0.8858, 0.6238], ["O", 0.138, 0.6334, 0.9872], ["La", 0.5597, 0.3871, 0.562], ["O", 0.0465, 0.1396, 0.8674], ["O", 0.5367, 0.0236, 0.8163], ["O", 0.41, 0.7523, 0.8316], ["O", 0.9276, 0.4528, 0.8685], ["O", 0.2897, 0.454, 0.9595], ["O", 0.1829, 0.8503, 0.6186], ["O", 0.1847, 0.8517, 0.7128], ["Ta", 0.2018, 0.1752, 0.8541], ["O", 0.1158, 0.6367, 0.6656], ["O", 0.629, 0.5814, 0.8034], ["O", 0.4699, 0.7034, 0.699], ["O", 0.8514, 0.6928, 0.9296], ["Ta", 0.8445, 0.2048, 0.6029], ["O", 0.2743, 0.7388, 0.9034], ["O", 0.1912, 0.0074, 0.553], ["Ta", 0.1841, 0.8701, 0.9149], ["O", 0.6646, 0.1271, 0.8845], ["O", 0.7007, 0.5469, 0.5516], ["La", 0.3363, 0.5923, 0.641], ["O", 0.5693, 0.598, 0.6271], ["O", 0.3425, 0.3867, 0.4546], ["O", 0.6762, 0.9168, 0.669], ["Ta", 0.6189, 0.6149, 0.6861], ["O", 0.7135, 0.1571, 0.6494], ["O", 0.241, 0.696, 0.4883], ["O", 0.4618, 0.3202, 0.8622], ["O", 0.7755, 0.4731, 0.948], ["O", 0.6912, 0.8667, 0.9139], ["O", 0.8404, 0.9776, 0.9643], ["Ta", 0.6567, 0.9714, 0.8642], ["Ta", 0.1038, 0.1399, 0.5286], ["La", 0.8524, 0.2333, 0.8899], ["Ta", 0.9066, 0.1878, 0.755], ["O", 0.0529, 0.1141, 0.7416], ["Ta", 0.2875, 0.2726, 0.6199], ["O", 0.7911, 0.5597, 0.665], ["O", 0.2649, 0.2503, 0.9055], ["O", 0.9285, 0.7793, 0.7773], ["La", 0.2648, 0.0624, 0.7238], ["O", 0.234, 0.1487, 0.6547], ["O", 0.9134, 0.2747, 0.8093], ["La", 0.2434, 0.5059, 0.5176], ["O", 0.4074, 0.9667, 0.6291], ["O", 0.3943, 0.4763, 0.7977], ["La", 0.0115, 0.4371, 0.6764], ["O", 0.8699, 0.8757, 0.4555], ["O", 0.5679, 0.471, 0.7083], ["O", 0.5773, 0.0053, 0.4714], ["La", 0.6306, 0.2679, 0.7116], ["Ta", 0.2668, 0.3951, 0.7653], ["Ta", 0.8655, 0.8639, 0.9174], ["O", 0.4796, 0.5253, 0.4979], ["O", 0.3718, 0.7464, 0.5749], ["Ta", 0.7876, 0.5602, 0.8924], ["O", 0.946, 0.2575, 0.955], ["O", 0.9618, 0.2529, 0.6393], ["O", 0.0345, 0.832, 0.9566], ["O", 0.2703, 0.5239, 0.7252], ["O", 0.6901, 0.4234, 0.8666], ["Ta", 0.9854, 0.4444, 0.8073], ["O", 0.1851, 0.3252, 0.822], ["O", 0.1877, 0.2292, 0.4841], ["O", 0.0558, 0.4946, 0.4884], ["O", 0.3409, 0.2678, 0.7387], ["O", 0.0311, 0.8359, 0.8787], ["O", 0.8554, 0.308, 0.7172], ["O", 0.4632, 0.2225, 0.6215], ["O", 0.4459, 0.9868, 0.5438], ["O", 0.4954, 0.2993, 0.9547], ["O", 0.7675, 0.0901, 0.7527], ["Ta", 0.8046, 0.5465, 0.6023], ["O", 0.8572, 0.6769, 0.8472], ["Ta", 0.5586, 0.4207, 0.8233], ["O", 0.0799, 0.398, 0.7549], ["O", 0.6953, 0.2143, 0.4909], ["Ta", 0.3247, 0.9114, 0.5801], ["O", 0.8411, 0.9723, 0.868], ["O", 0.1959, 0.2529, 0.5688], ["O", 0.0964, 0.5896, 0.816], ["O", 0.6458, 0.1514, 0.573], ["O", 0.2857, 0.0869, 0.807], ["La", 0.6134, 0.9323, 0.7415], ["Ta", 0.4682, 0.7079, 0.8919], ["O", 0.6284, 0.6171, 0.992], ["Ta", 0.0389, 0.7541, 0.8216], ["O", 0.9532, 0.1981, 0.5518], ["Ta", 0.5631, 0.1126, 0.5197], ["O", 0.4873, 0.9023, 0.8808], ["O", 0.6865, 0.739, 0.4826], ["O", 0.1836, 0.8294, 0.8071], ["O", 0.6362, 0.9248, 0.5921], ["O", 0.706, 0.7178, 0.7316], ["O", 0.399, 0.9062, 0.7644], ["O", 0.4695, 0.7501, 0.952], ["O", 0.0266, 0.0395, 0.4856], ["O", 0.1255, 0.122, 0.9896], ["Ta", 0.3869, 0.3725, 0.9154], ["O", 0.6435, 0.1255, 0.9851], ["Ta", 0.7598, 0.6907, 0.7909], ["Ta", 0.3859, 0.9403, 0.8265], ["O", 0.8704, 0.0214, 0.6018], ["O", 0.42, 0.5375, 0.8931], ["O", 0.967, 0.5174, 0.6003], ["O", 0.8661, 0.5279, 0.7794]]}, "structure_after_r2scan": {"lattice_angstrom": [[10.88, 0.0, 0.0], [0.0, 10.88, 0.0], [0.0, 0.0, 30.884]], "sites_fractional": [["Si", 0.9707, 0.9793, 0.4389], ["Si", 0.2544, 0.2731, 0.4358], ["Si", 0.973, 0.4623, 0.4425], ["Si", 0.2647, 0.7576, 0.4404], ["Si", 0.4763, 0.959, 0.4389], ["Si", 0.7625, 0.2608, 0.4382], ["Si", 0.4622, 0.4858, 0.4469], ["Si", 0.7653, 0.7746, 0.4385], ["Si", 0.1134, 0.3734, 0.3924], ["Si", 0.3752, 0.1223, 0.4005], ["Si", 0.121, 0.8713, 0.3991], ["Si", 0.3739, 0.6235, 0.3958], ["Si", 0.614, 0.3782, 0.402], ["Si", 0.8698, 0.1222, 0.3945], ["Si", 0.6236, 0.8716, 0.3929], ["Si", 0.8738, 0.6204, 0.4009], ["Si", 0.9955, 0.244, 0.3502], ["Si", 0.2469, 0.999, 0.3544], ["Si", 0.9981, 0.745, 0.3539], ["Si", 0.2472, 0.4995, 0.3517], ["Si", 0.4989, 0.2488, 0.3545], ["Si", 0.7461, 0.9996, 0.3505], ["Si", 0.4982, 0.7452, 0.3509], ["Si", 0.745, 0.5, 0.3551], ["Si", 0.125, 0.125, 0.3082], ["Si", 0.375, 0.375, 0.3082], ["Si", 0.125, 0.625, 0.3082], ["Si", 0.375, 0.875, 0.3082], ["Si", 0.625, 0.125, 0.3082], ["Si", 0.875, 0.375, 0.3082], ["Si", 0.625, 0.625, 0.3082], ["Si", 0.875, 0.875, 0.3082], ["Si", 0.0, 0.0, 0.2642], ["Si", 0.25, 0.25, 0.2642], ["Si", 0.0, 0.5, 0.2642], ["Si", 0.25, 0.75, 0.2642], ["Si", 0.5, 0.0, 0.2642], ["Si", 0.75, 0.25, 0.2642], ["Si", 0.5, 0.5, 0.2642], ["Si", 0.75, 0.75, 0.2642], ["Si", 0.125, 0.375, 0.2202], ["Si", 0.375, 0.125, 0.2202], ["Si", 0.125, 0.875, 0.2202], ["Si", 0.375, 0.625, 0.2202], ["Si", 0.625, 0.375, 0.2202], ["Si", 0.875, 0.125, 0.2202], ["Si", 0.625, 0.875, 0.2202], ["Si", 0.875, 0.625, 0.2202], ["Si", 0.0, 0.25, 0.1761], ["Si", 0.25, 0.0, 0.1761], ["Si", 0.0, 0.75, 0.1761], ["Si", 0.25, 0.5, 0.1761], ["Si", 0.5, 0.25, 0.1761], ["Si", 0.75, 0.0, 0.1761], ["Si", 0.5, 0.75, 0.1761], ["Si", 0.75, 0.5, 0.1761], ["Si", 0.125, 0.125, 0.1321], ["Si", 0.375, 0.375, 0.1321], ["Si", 0.125, 0.625, 0.1321], ["Si", 0.375, 0.875, 0.1321], ["Si", 0.625, 0.125, 0.1321], ["Si", 0.875, 0.375, 0.1321], ["Si", 0.625, 0.625, 0.1321], ["Si", 0.875, 0.875, 0.1321], ["Si", 0.9984, 0.9989, 0.0904], ["Si", 0.2523, 0.2526, 0.086], ["Si", 0.9988, 0.5008, 0.0861], ["Si", 0.2566, 0.7468, 0.0897], ["Si", 0.5012, 0.9981, 0.0861], ["Si", 0.7525, 0.2514, 0.0893], ["Si", 0.5025, 0.4962, 0.0872], ["Si", 0.7526, 0.751, 0.0855], ["Si", 0.1217, 0.3746, 0.0413], ["Si", 0.3837, 0.1297, 0.0408], ["Si", 0.1316, 0.8779, 0.0501], ["Si", 0.378, 0.6233, 0.0437], ["Si", 0.6362, 0.3759, 0.0428], ["Si", 0.88, 0.1286, 0.0474], ["Si", 0.6277, 0.8762, 0.0397], ["Si", 0.8828, 0.6318, 0.0388], ["Si", 0.0161, 0.2243, 0.9988], ["Si", 0.2262, 0.0221, 0.0057], ["Si", 0.0424, 0.743, 0.0012], ["Si", 0.2305, 0.5221, 0.001], ["Si", 0.5404, 0.2296, 0.9987], ["Si", 0.7454, 0.0263, 0.0021], ["Si", 0.523, 0.7226, 0.9991], ["Si", 0.7378, 0.52, 0.9971], ["O", 0.8668, 0.3587, 0.4549], ["O", 0.7567, 0.3805, 0.6056], ["O", 0.6272, 0.6553, 0.8887], ["O", 0.2076, 0.3864, 0.6541], ["O", 0.2617, 0.9408, 0.9624], ["La", 0.5868, 0.7471, 0.5406], ["O", 0.3535, 0.4523, 0.5889], ["O", 0.9292, 0.8547, 0.6612], ["O", 0.7992, 0.7478, 0.5881], ["O", 0.2527, 0.9888, 0.8747], ["O", 0.6828, 0.8455, 0.8096], ["La", 0.3239, 0.704, 0.7635], ["O", 0.3692, 0.8622, 0.4528], ["O", 0.6007, 0.3278, 0.7794], ["Ta", 0.5426, 0.0836, 0.6247], ["O", 0.517, 0.0936, 0.6907], ["O", 0.4758, 0.2626, 0.51], ["Ta", 0.0932, 0.8064, 0.6636], ["Ta", 0.7854, 0.887, 0.6226], ["O", 0.1365, 0.6331, 0.9856], ["La", 0.5551, 0.406, 0.5627], ["O", 0.0444, 0.1395, 0.866], ["O", 0.5387, 0.0322, 0.8152], ["O", 0.4015, 0.7608, 0.8316], ["O", 0.9174, 0.4498, 0.8673], ["O", 0.2892, 0.4591, 0.9575], ["O", 0.1838, 0.8589, 0.6167], ["O", 0.1844, 0.859, 0.7099], ["Ta", 0.2003, 0.1751, 0.8537], ["O", 0.1165, 0.6391, 0.6625], ["O", 0.6101, 0.5888, 0.8048], ["O", 0.458, 0.7104, 0.7], ["O", 0.8483, 0.6927, 0.9291], ["Ta", 0.8385, 0.2075, 0.602], ["O", 0.2705, 0.7386, 0.9028], ["O", 0.1865, 0.0301, 0.551], ["Ta", 0.1811, 0.8709, 0.9142], ["O", 0.6678, 0.129, 0.8821], ["O", 0.6997, 0.5558, 0.5497], ["La", 0.3355, 0.5721, 0.6523], ["O", 0.5567, 0.646, 0.6191], ["O", 0.3371, 0.3936, 0.4527], ["O", 0.6761, 0.8452, 0.6682], ["Ta", 0.6126, 0.65, 0.6771], ["O", 0.7023, 0.1506, 0.6462], ["O", 0.2256, 0.6847, 0.4834], ["O", 0.4503, 0.318, 0.8594], ["O", 0.7727, 0.4721, 0.9475], ["O", 0.69, 0.8706, 0.9141], ["O", 0.8405, 0.9808, 0.9634], ["Ta", 0.6584, 0.9717, 0.8632], ["Ta", 0.092, 0.1526, 0.5252], ["La", 0.8528, 0.2345, 0.8908], ["Ta", 0.9059, 0.1921, 0.7501], ["O", 0.055, 0.1284, 0.7335], ["Ta", 0.2794, 0.2813, 0.6141], ["O", 0.7841, 0.5831, 0.6599], ["O", 0.2595, 0.2533, 0.905], ["O", 0.9155, 0.776, 0.7765], ["La", 0.2694, 0.0661, 0.7168], ["O", 0.2448, 0.1323, 0.6404], ["O", 0.9069, 0.272, 0.8059], ["La", 0.2264, 0.5033, 0.5171], ["O", 0.4162, 0.9561, 0.6363], ["O", 0.3812, 0.4793, 0.7962], ["La", 0.9996, 0.4424, 0.6747], ["O", 0.8673, 0.8787, 0.4539], ["O", 0.5514, 0.4884, 0.6863], ["O", 0.5412, 0.981, 0.4871], ["La", 0.6214, 0.2902, 0.704], ["Ta", 0.2531, 0.3957, 0.765], ["Ta", 0.8642, 0.863, 0.9175], ["O", 0.4746, 0.5316, 0.4976], ["O", 0.3767, 0.8112, 0.5586], ["Ta", 0.779, 0.5603, 0.8927], ["O", 0.9474, 0.2587, 0.9546], ["O", 0.9579, 0.2591, 0.6382], ["O", 0.0326, 0.8308, 0.9561], ["O", 0.256, 0.5294, 0.7254], ["O", 0.6796, 0.4264, 0.865], ["Ta", 0.9697, 0.4449, 0.8062], ["O", 0.1788, 0.3224, 0.8201], ["O", 0.1825, 0.235, 0.4809], ["O", 0.0437, 0.4896, 0.487], ["O", 0.3262, 0.2737, 0.7353], ["O", 0.029, 0.835, 0.8779], ["O", 0.8442, 0.3143, 0.7142], ["O", 0.4629, 0.2508, 0.6221], ["O", 0.4435, 0.0679, 0.5657], ["O", 0.4938, 0.2981, 0.9532], ["O", 0.7739, 0.0859, 0.7475], ["Ta", 0.8072, 0.5562, 0.5987], ["O", 0.8481, 0.6742, 0.8471], ["Ta", 0.5463, 0.4247, 0.8225], ["O", 0.0666, 0.4006, 0.7534], ["O", 0.7018, 0.186, 0.4794], ["Ta", 0.3169, 0.9456, 0.5848], ["O", 0.8405, 0.9652, 0.8659], ["O", 0.184, 0.2781, 0.5637], ["O", 0.083, 0.5872, 0.8144], ["O", 0.6577, 0.1857, 0.5678], ["O", 0.2862, 0.0911, 0.8056], ["La", 0.6149, 0.9382, 0.7371], ["Ta", 0.463, 0.7114, 0.8914], ["O", 0.6264, 0.6179, 0.9886], ["Ta", 0.027, 0.7525, 0.8207], ["O", 0.9411, 0.209, 0.5499], ["Ta", 0.5735, 0.1323, 0.5176], ["O", 0.4887, 0.905, 0.8793], ["O", 0.6877, 0.7342, 0.4801], ["O", 0.1683, 0.8251, 0.8023], ["O", 0.6378, 0.9503, 0.5929], ["O", 0.6935, 0.7112, 0.7337], ["O", 0.4, 0.9117, 0.763], ["O", 0.4651, 0.7517, 0.9512], ["O", 0.0188, 0.0471, 0.4834], ["O", 0.1236, 0.1206, 0.9883], ["Ta", 0.3846, 0.3734, 0.9148], ["O", 0.6444, 0.1279, 0.9832], ["Ta", 0.746, 0.6918, 0.7912], ["Ta", 0.3898, 0.9501, 0.8247], ["O", 0.8687, 0.0306, 0.6029], ["O", 0.4217, 0.5375, 0.8897], ["O", 0.9692, 0.5243, 0.5971], ["O", 0.8486, 0.5262, 0.7786]]}, "definitions": "The barrier for holes is the channel's valence edge less the insulator's, and that for electrons is the insulator's conduction edge less the channel's. By our own rule, the glass's valence edge passes over one filled level for every 20 anions, which in oxides usually puts it 0.2 to 0.7 eV under the highest, and with nitrogen can put it further. Its conduction edge passes over up to as many empty levels that are spread over fewer than ten atoms.", "run_times": ["r²SCAN and HSE06 on the channel's crystal in our DFT code (8 atoms): 26 s on 16 vCPUs (Intel Xeon).", "melt, quench and vibrations of the glass with PET-MAD, 6 runs (96 atoms): 793 to 2,011 s each on 4 vCPUs (AMD EPYC, Intel Xeon).", "r²SCAN relaxation of the glass in our DFT code, 6 runs (96 atoms): 142 to 574 s each on 16 vCPUs (AMD EPYC, Intel Xeon).", "levels of the glass in our DFT code, once with HSE06 and twice with dielectric-dependent PBE0, 6 runs (96 atoms): 222 to 411 s each on 16 vCPUs (AMD EPYC, Intel Xeon).", "melt and quench of the insulator on the channel with PET-MAD, 10 runs (213 atoms): 1,100 to 1,289 s each on 16 vCPUs (AMD EPYC).", "r²SCAN relaxation of the stack in our DFT code, 10 runs (213 atoms): 117 to 407 s each on 16 vCPUs (AMD EPYC, Intel Xeon)."]}